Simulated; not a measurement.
{"formula": "Ti4CoZn3", "space_group": "P4/mmm", "property": "magnetic moments under pressure", "method": {"name": "r²SCAN, from cells of slightly less and more volume with the shape and atoms relaxed, at 0 K", "program": "dft", "known_error": "In our tests of r²SCAN on three strongly magnetic metals, the net moment's fall with pressure was within 12% of the measured one in two of them, but three times too small in YFe₂, and in 29 crystals whose d ln m/d ln V was 1 or more, another meta-GGA found no magnetic order in half, and typically differed by a factor of two in the rest."}, "notes": ["The remaining notes are on the crystal's structure and ground state.", "r²SCAN puts the magnetic metals Cr, Fe and Co too low in energy beside many of their compounds, so one that has been made can seem unstable, most of all where that element is among its competing phases.", "r²SCAN can give a metal moments that are too large, or that the real one lacks, and can choose the wrong order."], "caution": "Some of these results are doubtful; see the notes after them.", "values": {"log_moment_slope_with_log_volume": null, "hydrostatic_bulk_modulus_GPa": null}, "structure": {"cell": {"a": 3.014, "c": 13.155}, "sites": [["Ti", "2g", 0, 0, 0.1111], ["Ti", "2g", 0, 0, 0.3686], ["Co", "1c", 0.5, 0.5, 0], ["Zn", "1d", 0.5, 0.5, 0.5], ["Zn", "2h", 0.5, 0.5, 0.2382]], "relaxed_in": "r²SCAN", "starting_structure": "a calculated one from the Alexandria database"}, "ground_state": {"method": "r²SCAN", "program": "dft", "energy_above_hull_meV_per_atom": 29, "magnetic_order": "antiferromagnetic"}, "notes_on_the_results": {"notes": ["Under pressure the cell's shape doesn't follow smoothly, so the numbers that follow may be far off, and don't count as results. With 2% less and more volume (steps of 0.02 in ln V), and the shape and atoms relaxed, in the same magnetic order, the pressure changes by +2.57 and −2.35 GPa, which is a bulk modulus of 123 GPa. Each 1% of volume changes a by 0.13% and c by 0.74%. The integral of the spin density's size, which is 0.58 μB per atom, changes by −2.34% when squeezed and by +2.20% when stretched, so d ln m/d ln V is 1.14.", "Its elastic constants didn't settle whether the structure is mechanically stable, and these results are for it with its symmetry kept."]}, "run_times": {"this_property": ["r²SCAN relaxation in a fixed cell, 7 runs (16 atoms, 392 k-points, spin-polarised): from 11 s (1 step) to 37 s (3 steps) on 16 vCPUs, summing to 2.8 min."]}}